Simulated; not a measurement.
{"formula": "Si2ON2", "space_group": "Cmc2_1", "property": "point defect", "of": {"defect": "C on Si's site"}, "method": {"name": "r²SCAN supercell at one k-point, searched from several starting structures in PBEsol, corrected for its size, and set against HSE06's band edges, with the energies of the states that are stable or nearly so from a larger supercell of 160 atoms", "program": "VASP 6.6.1, with our DFT code for the band edges and the permittivity, and pydefect 0.10.1 for the correction", "known_error": "This sort of defect wasn't checked systematically, but donors' levels deeper than 0.1 eV were 0.4 eV from measured ones on average, and anion vacancies' 0.6 eV, and localised holes were up to 0.8 eV too deep; formation energies were 0.5 eV off for Schottky and Frenkel pairs, nearly all in halides, and a like calculation of neutral oxygen vacancies was 0.8 eV off; those tests had no larger supercell."}, "notes": ["Charges from +2 to −2 were calculated, in a supercell of 80 atoms whose images lie 10.5 Å apart. There, at one mean-value k-point, away from Γ, VASP relaxed 35 defect structures with PBEsol, and then, with r²SCAN, the best at each charge that the defect held. A relaxation stops, often at its first step in the second functional, once it is predicted to gain under 4 meV more in the first or 8 meV in the second, and that gain is counted. One that runs out of steps may have up to 50 meV left. The size correction (after Kumagai and Oba) uses a static permittivity of 5.3 to 6.4 by axis.", "N₂ and O₂ are taken as no richer than at 1000 K and 1 bar, and all else is at 0 K.", "The remaining notes are on the crystal's structure and ground state.", "The gap in r²SCAN is typically 20 to 30% too narrow, by our tests."], "values": {"host_band_gap_eV": 6.61, "stable_charges": [1, 0, -2], "transition_levels": [{"charges": "+1/0", "above_valence_band_eV": 0.54, "below_conduction_band_eV": 6.06, "kind": "hole localised at the defect"}, {"charges": "0/-2", "above_valence_band_eV": 5.23, "below_conduction_band_eV": 1.38}], "formation_energy_with_fermi_level_at_valence_band_top_eV": {"+2": 4.58, "+1": 3.97, "0": 4.51, "-1": 9.85, "-2": 14.96}, "formation_energy_with_fermi_level_in_mid_gap_eV": 4.51, "growth_for_these_energies": {"favours_the_defect": "most", "chemical_potentials_from_elements_at_0_K_eV": {"C": 0.0, "Si": -1.71}, "in_equilibrium_with": ["elemental C", "N₂ gas at 1000 K and 1 bar", "solid SiO₂ from the Materials Project"]}, "unpaired_electrons": {"+1": 1, "0": 0, "-2": 0}, "capture_of_a_carrier": {"charge_before": -2, "captures": "hole", "zero_phonon_line_eV": 5.11, "relaxation_energy_eV": 2.08, "mean_phonon_energy_meV": 84, "huang_rhys_factor": 24.8, "classical_barrier_to_nonradiative_capture_eV": 1.11, "emission_peak_if_radiative_eV": 3.03, "emission_width_at_300_K_eV": 1.02}}, "structure": {"cell": {"a": 8.885, "b": 5.501, "c": 4.856}, "sites": [["Si", "8b", 0.1768, 0.1506, 0], ["O", "4a", 0, 0.2108, 0.0513], ["N", "8b", 0.2183, 0.1241, 0.6552]], "relaxed_in": "r²SCAN", "starting_structure": "a measured one from the Crystallography Open Database"}, "ground_state": {"method": "r²SCAN", "program": "our DFT code", "energy_above_hull_meV_per_atom": 0, "magnetic_order": "none"}, "notes_on_the_results": {"notes": ["Aligned by the mean electrostatic potential, HSE06's valence-band top lies 0.71 eV below r²SCAN's, and its conduction-band bottom 0.27 eV above r²SCAN's, whose gap is 5.63 eV with the supercell's settings. Unless it is said below, a deep level stays put while those edges move, so its depth changes by that edge's shift.", "With r²SCAN, VASP also relaxed the states that are stable or nearly so in a larger supercell, of 160 atoms whose images lie 13.2 Å apart, and corrected them likewise. That changed their energies by −0.11 eV at +1 with the hole trapped, −0.11 eV at 0, −0.07 eV at −1 and −0.11 eV at −2. The results include those changes, while the structures, the relaxation that follows a capture and any other state's energy are the first cell's. Counting from the valence-band top, the first cell alone gave (+1/0) at 0.54 eV; (0/−2) at 5.23 eV. A still larger cell might move the formation energy by up to as much again, either way.", "At the level (+1/0) the hole is localised on a single N (one with 1 C and 2 Si neighbours). Its energy is taken from the orbital that it empties, in the distorted cell with that orbital filled, since r²SCAN would spread it out, and moves with the valence-band top from r²SCAN to HSE06. The level (0/−2) takes more than one electron at once (negative U), and there the charge −1 lies 0.11 eV higher.", "At a charge of 0, it has 1 O at 1.44 Å and 3 N at 1.50 Å, where Si had 1 O at 1.62 Å and 3 N at 1.72 Å. At a charge of −2, it has 1 O at 1.43 Å and 2 N at 1.50 to 1.54 Å, where Si had 1 O at 1.62 Å and 3 N at 1.72 Å (of which 1 N is now 2.96 Å away), and lies 1.0 Å off the site. At a charge of +1 the defect has the localised hole. 58% of its orbital is on one N, with 14% on another N and 9% on one O nearby. The first N's bond to C, of 1.51 Å, lengthens by 0.05 Å, and its 2 bonds to Si, of 1.76 Å, lengthen by 0.08 Å.", "At a charge of +2 it or the atoms near it can rearrange, but the best such structure that was found misses being stable by 0.61 eV where it comes nearest: it has 1 O at 1.34 Å and 2 N at 1.34 Å, where Si had 1 O at 1.62 Å and 3 N at 1.72 Å (of which 1 N is now 2.14 Å away), and lies 0.5 Å off the site, and one O atom has moved 1.4 Å off its site, and one N and one O have formed a bond of 1.48 Å.", "At a charge of −2 the defect can capture a hole from the valence-band top, which frees 5.11 eV. The atoms then move, by 2.6 amu^½ Å in mass-weighted distance, and give 2.08 eV to phonons, so the emission peaks at 3.03 eV. Of that relaxation, 0.27 eV is the correction for the cell's size, mostly for the ions' polarisation beyond it. The motion and its forces are only those within the cell. By the forces that set off that motion, the phonons' mean energy is 84 meV, and so the Huang–Rhys factor is 25. That makes the band 0.98 eV wide at half its height in the cold, and 1.02 eV at 300 K. The two states' parabolas cross 1.1 eV up, which is the classical barrier to capture without light. Any error in HSE06's gap passes into these energies. This capture is at the level (−1/−2), 5.11 eV above the valence-band top and 1.49 eV below the conduction-band bottom. That isn't among the levels above, since the state at a charge of −1 misses being stable by 0.11 eV where it comes nearest. In that state, with one unpaired electron and 72% of the atoms' spin on one C, it has 1 O at 1.37 Å and 2 N at 1.44 Å, where Si had 1 O at 1.62 Å and 3 N at 1.72 Å (of which 1 N is now 2.60 Å away), and lies 0.7 Å off the site. Stiff modes rule the phonons' mean energy, so the Huang–Rhys factor is a lower bound. The hole is taken from its band's edge, though by this method it first traps itself in this crystal, by 0.26 eV, which would lower the zero-phonon line by as much. In our tests in GaN, this method's emission peaks were 0.15 to 0.9 eV too low.", "By this method a hole also traps itself in the perfect crystal, by 0.26 eV, so no more than the rest of its depth binds it to the defect.", "The size correction reaches 1.5 eV in the first supercell, so the energy at a charge of −2 is less sure. An electron that might trap itself beside it wasn't sought. Only the nearest neighbours are listed, so longer bonds may be left out. HSE06 often makes so wide a gap too narrow, by a few tenths of an eV or, in the widest, by over 2 eV, so levels may lie further from one edge or both than is given, and one just inside the true gap may be missed. The edges' error also passes into the formation energies of charged states, and of those with a shallow or localised carrier.", "The functionals r²SCAN and DD-RSH-CAM agree that this defect can turn positive (a donor level) or negative (an acceptor level), but not on its charges: in r²SCAN it is stable at a charge of +1, 0 and −2; in DD-RSH-CAM at +2, 0 and −2. A level counts here however deep it is, and needn't dope the crystal. Further charges may be stable in DD-RSH-CAM. The defect has no settled list of charges in HSE06. The one level that can be compared is (0/−2): r²SCAN and DD-RSH-CAM put it 79% and 77% of the way up their gaps, and differ by 2% of the gap. Levels that aren't settled in HSE06 are left out of this comparison, and the functionals may differ more on those. These results aren't independent: each hybrid starts from r²SCAN's structures and spins and tries no other charge, and r²SCAN takes HSE06's band edges.", "Across a series of dopants on Si's site in this crystal, r²SCAN, HSE06 and DD-RSH-CAM mostly agree on the trend of the levels that all three give as values. Among 9 dopants, 36 pairs of those levels have the same charges and lie at least 5% of the gap apart in some functional, and all three put 34 of these pairs in the same order. That leaves out any level that one of them doesn't settle, on which they may agree less. On whether a dopant can turn positive, negative, both or neither anywhere in the gap, they agree for 6 of the 7 whose stable charges all three give."]}, "run_times": {"this_property": ["Our DFT code, r²SCAN single point (10 atoms, 72 k-points): 4 s on 4 vCPUs (AMD EPYC).", "Our DFT code, HSE06 single point with band energies (10 atoms, 60 k-points, bands at 2 k-points): 28 s on 16 vCPUs (AMD EPYC).", "Our DFT code, r²SCAN single point with band energies (10 atoms, 180 k-points, bands at 4 k-points): 5 s on 4 vCPUs (AMD EPYC).", "Our DFT code, r²SCAN DFPT Γ-point phonons, permittivity and Born charges with their ground state (10 atoms, 72 k-points, further k-points of its own for the field's response): 14 s on 16 vCPUs (AMD EPYC).", "pydefect, finite-size charge corrections, 44 runs: 2 to 3 s each on 4 vCPUs, summing to 90 s.", "Its runs, timed or not, include those on the perfect crystal, and any on an element, but not those behind its hull of competing phases."]}}